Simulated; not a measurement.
{"formula": "YO", "space_group": "Pmmn", "property": "effective masses", "method": {"name": "r²SCAN without spin–orbit coupling or phonons, as the bare bands' conductivity masses, averaged over each edge's carriers at 300 K", "program": "The DFT code and BoltzTraP2 26.3.1"}, "notes": ["A carrier's mass is the harmonic mean over directions.", "The distance to the next band is the least at one k-point, among the states within 0.1 eV of the edge.", "The moments are held in their order, which a real crystal may have lost at 300 K. Another order, even of nearly the same energy, can halve or double a heavy mass.", "Coordinates of k are in the reciprocal axes of the conventional cell.", "The remaining notes are on the crystal's structure and ground state.", "r²SCAN can choose the wrong magnetic order, or give one to a crystal that really has none."], "caution": "Some of these results are doubtful; see the notes after them.", "structure": {"origin_choice": 2, "cell": {"a": 3.771, "b": 11.119, "c": 5.354}, "sites": [["Y", "2a", 0.25, 0.25, 0.224], ["Y", "4e", 0.25, 0.5867, 0.288], ["O", "2b", 0.25, 0.75, 0.0344], ["O", "4e", 0.25, 0.0984, 0.4924]], "relaxed_in": "r²SCAN", "starting_structure": "a calculated one from the Alexandria database"}, "values": {"electron_mass_mₑ": 3.2, "electron_masses_by_direction_mₑ": {"along c": 2.2, "along a": 2.8, "along b": 8.5}, "electron_density_of_states_mass_mₑ": 5.5, "effective_density_of_conduction_states_at_300_K_per_cm3": 3.3e+20, "conduction_bottom_at": "zone-boundary point k = (0.5, 0, 0)", "distance_to_the_next_conduction_band_of_its_spin_eV": 0.39, "hole_mass_mₑ": 1.7, "hole_masses_by_direction_mₑ": {"along c": 0.68, "along a": 5.1, "along b": 11}, "hole_density_of_states_mass_mₑ": 3.2, "effective_density_of_valence_states_at_300_K_per_cm3": 1.5e+20, "valence_top_at": "zone-boundary point k = (0, 0.5, 0.5)", "distance_to_the_next_valence_band_of_its_spin_eV": 0.69}, "ground_state": {"method": "r²SCAN", "program": "dft", "energy_above_hull_meV_per_atom": 97, "magnetic_order": "antiferromagnetic"}, "notes_on_the_results": {"notes": ["The gap of these bands, 0.26 eV, is well under HSE06's, 0.49, so their edges may be other states than the real ones, or have other shapes.", "The remaining notes are on the crystal's structure and ground state.", "In r²SCAN, a gap as narrow as this crystal's is often half the real one, or less."], "on_the_method": {"known_error": "We have no test on magnets or on bands as narrow as its electrons', whose masses depend strongly on the functional, and whose real carriers often hop as small polarons."}}, "run_times": {"this_property": ["r²SCAN single point with band energies, 6 runs (12 atoms, 180 k-points, spin-polarised): from 23 s (bands at 1 k-point) to 90 s (bands at 320 k-points) on 16 vCPUs (Intel Xeon), summing to 5.5 min.", "BoltzTraP2, band interpolation and Boltzmann transport (12 atoms, 6 bands, 521 irreducible k-points): 4 s on 4 vCPUs (Intel Xeon).", "Together these used 87 vCPU-minutes."]}}